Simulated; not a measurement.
{"formula": "BaIn2O4", "space_group": "P2_1/m", "property": "phonon spectrum", "method": {"name": "harmonic phonons by finite displacements in r²SCAN", "program": "The DFT code for the forces and phonopy 4.13 for the interpolation, with our own scripts for the force constants and sums", "known_error": "In our tests of r²SCAN on insulators without moments, the highest optical frequency at Γ, without any longitudinal shift, was typically 1.3% from the measured one (91 crystals) and the entropy at 298 K 1.2% (62), with nine in ten within about 6 and 4%, but one soft polar mode was 30% too low."}, "notes": ["The force constants are from frozen waves at 12 distinct wavevectors, on a superlattice that is at least 12 Å across.", "The LO–TO splitting is from Born charges and ε∞ found by perturbation theory with r²SCAN.", "The optical frequencies at Γ are without the shift of the longitudinal modes.", "The sums over the modes are given whether or not the crystal survives to each temperature, and leave out anharmonicity and thermal expansion.", "An instability between the calculated wavevectors could be missed, as could a weak one to a uniform strain.", "The Debye temperature is that of a Debye spectrum with the same mean frequency, and can lie far from the usual one, which rests on the sound waves.", "The dispersion's lines are in the reciprocal axes of the conventional cell, and run from Γ up to the wave that doubles the primitive cell. A point with * is interpolated, which is least sure for the lowest branches, and can make a real mode imaginary. At ζ = 0 the longitudinal modes have their shift for that direction.", "Wavevectors q are in the reciprocal axes of the conventional cell.", "The remaining notes are on the crystal's structure and ground state.", "The gap in r²SCAN is typically 20 to 30% too narrow, by our tests."], "structure": {"cell": {"a": 6.379, "b": 4.352, "c": 8.09, "beta": 101.19}, "sites": [["Ba", "2e", 0.2315, 0.25, 0.4267], ["In", "2e", 0.3457, 0.25, 0.8684], ["In", "2e", 0.8442, 0.25, 0.8883], ["O", "2e", 0.0396, 0.25, 0.6946], ["O", "2e", 0.1454, 0.25, 0.0702], ["O", "2e", 0.5593, 0.25, 0.6895], ["O", "2e", 0.6376, 0.25, 0.0693]], "relaxed_in": "r²SCAN", "starting_structure": "a calculated one from the Open Quantum Materials Database"}, "values": {"has_imaginary_modes": false, "highest_frequency_cm-1": 574, "optical_frequencies_at_gamma_cm-1": [61, 87, 94, 103, 114, 120, 121, 132, 138, 151, 162, 162, 185, 218, 228, 233, 234, 240, 243, 281, 295, 331, 336, 338, 372, 372, 374, 389, 406, 428, 464, 467, 468, 473, 492, 501, 510, 523, 549], "highest_longitudinal_frequency_at_gamma_cm-1": 550, "frequencies_at_zone_boundary_cm-1": {"q = (0, 0, 1/2)": [33, 35, 47, 69, 93, 102, 107, 112, 116, 120, 122, 132, 143, 154, 163, 207, 218, 230, 232, 232, 239, 244, 284, 294, 329, 336, 345, 371, 374, 391, 406, 428, 460, 467, 473, 475, 485, 493, 508, 529, 546, 549], "q = (1/2, 0, 0)": [60, 62, 65, 72, 89, 92, 98, 108, 134, 139, 142, 148, 153, 160, 182, 187, 189, 199, 230, 232, 238, 238, 327, 330, 336, 363, 381, 384, 385, 398, 404, 424, 437, 448, 469, 481, 481, 488, 518, 535, 537, 538], "q = (1/2, 0, 1/2)": [64, 69, 72, 82, 90, 92, 102, 109, 112, 123, 142, 156, 157, 159, 186, 189, 189, 196, 230, 232, 236, 241, 330, 339, 347, 356, 382, 384, 384, 413, 424, 424, 434, 441, 456, 480, 488, 507, 512, 518, 528, 535], "q = (1/2, 1/2, 1/2)": [70, 70, 92, 92, 104, 104, 128, 128, 144, 144, 167, 167, 175, 175, 199, 199, 220, 220, 234, 234, 250, 250, 307, 307, 351, 351, 377, 377, 382, 382, 411, 411, 421, 421, 434, 434, 453, 453, 538, 538, 568, 568], "q = (1/2, 1/2, 0)": [70, 70, 97, 97, 105, 105, 123, 123, 138, 138, 171, 171, 175, 175, 200, 200, 218, 218, 237, 237, 266, 266, 308, 308, 346, 346, 364, 364, 382, 382, 405, 405, 412, 412, 430, 430, 469, 469, 539, 539, 569, 569], "q = (0, 1/2, 1/2)": [80, 80, 83, 83, 98, 98, 100, 100, 146, 146, 156, 156, 171, 171, 205, 205, 221, 221, 250, 250, 258, 258, 301, 301, 337, 337, 344, 344, 368, 368, 401, 401, 420, 420, 439, 439, 471, 471, 536, 536, 574, 574], "q = (0, 1/2, 0)": [82, 82, 93, 93, 99, 99, 100, 100, 138, 138, 156, 156, 162, 162, 209, 209, 221, 221, 252, 252, 268, 268, 299, 299, 335, 335, 344, 344, 366, 366, 391, 391, 434, 434, 439, 439, 463, 463, 536, 536, 573, 573]}, "dispersion_cm-1": {"(ζ, 0, 0)": {"ζ = 0": [0, 0, 0, 69, 87, 94, 103, 114, 120, 121, 132, 138, 151, 162, 162, 185, 218, 229, 233, 234, 240, 243, 284, 295, 332, 336, 371, 372, 374, 389, 403, 428, 462, 467, 468, 473, 492, 500, 510, 523, 547, 549], "ζ = 1/4*": [28, 37, 65, 88, 88, 88, 98, 109, 113, 133, 138, 139, 158, 161, 164, 184, 212, 222, 224, 233, 239, 241, 303, 315, 339, 353, 363, 378, 381, 396, 404, 430, 440, 457, 466, 487, 495, 499, 500, 528, 544, 545], "ζ = 1/2": [60, 62, 65, 72, 89, 92, 98, 108, 134, 139, 142, 148, 153, 160, 182, 187, 189, 199, 230, 232, 238, 238, 327, 330, 336, 363, 381, 384, 385, 398, 404, 424, 437, 448, 469, 481, 481, 488, 518, 535, 537, 538]}, "(0, ζ, 0)": {"ζ = 0": [0, 0, 0, 61, 91, 94, 103, 114, 120, 121, 133, 138, 151, 162, 162, 185, 218, 228, 233, 234, 240, 281, 295, 300, 331, 336, 338, 372, 372, 389, 406, 428, 462, 464, 467, 468, 492, 501, 510, 523, 546, 549], "ζ = 1/4": [49, 49, 74, 86, 93, 100, 106, 112, 114, 139, 145, 146, 155, 159, 193, 197, 220, 229, 238, 242, 256, 277, 289, 298, 332, 337, 347, 365, 370, 385, 388, 414, 426, 433, 462, 468, 468, 483, 524, 528, 566, 568], "ζ = 1/2": [82, 82, 93, 93, 99, 99, 100, 100, 138, 138, 156, 156, 162, 162, 209, 209, 221, 221, 252, 252, 268, 268, 299, 299, 335, 335, 344, 344, 366, 366, 391, 391, 434, 434, 439, 439, 463, 463, 536, 536, 573, 573]}, "(0, 0, ζ)": {"ζ = 0": [0, 0, 0, 61, 87, 94, 103, 114, 120, 121, 132, 139, 151, 162, 181, 185, 218, 229, 233, 234, 240, 243, 283, 295, 333, 336, 339, 372, 374, 389, 405, 428, 464, 467, 468, 473, 492, 495, 510, 522, 549, 549], "ζ = 1/4*": [20, 21, 54, 56, 77, 99, 105, 114, 119, 121, 132, 138, 150, 156, 163, 201, 218, 229, 233, 233, 240, 244, 283, 295, 331, 336, 342, 372, 374, 390, 405, 428, 462, 467, 472, 473, 489, 494, 508, 526, 548, 549], "ζ = 1/2": [33, 35, 47, 69, 93, 102, 107, 112, 116, 120, 122, 132, 143, 154, 163, 207, 218, 230, 232, 232, 239, 244, 284, 294, 329, 336, 345, 371, 374, 391, 406, 428, 460, 467, 473, 475, 485, 493, 508, 529, 546, 549]}}, "density_of_states": {"bin_width_cm-1": 40, "percent_of_modes": [1, 6, 12, 10, 7, 10, 5, 4, 8, 9, 7, 7, 4, 6, 3]}, "mean_frequency_cm-1": 283, "mean_frequency_by_element_cm-1": {"Ba": 104, "In": 176, "O": 382}, "debye_temperature_of_the_mean_frequency_K": 543, "widest_gap_cm-1": 0, "zero_point_energy_meV_per_atom": 52.7, "vibrational_free_energy_meV_per_atom": {"50 K": 52, "100 K": 50, "200 K": 38, "298 K": 17, "600 K": -85, "1000 K": -277}, "vibrational_entropy_J_per_K_mol_atoms": {"50 K": 2.0, "100 K": 6.8, "200 K": 16.3, "298 K": 24.0, "600 K": 39.8, "1000 K": 52.2}, "isochoric_heat_capacity_J_per_K_mol_atoms": {"50 K": 4.2, "100 K": 10.0, "200 K": 17.5, "298 K": 20.8, "600 K": 23.8, "1000 K": 24.5}, "isochoric_specific_heat_at_298_K_J_per_g_K": 0.338, "mean_on_site_force_constant_N_per_m": {"Ba": 103, "In": 262, "O": 150}, "rms_displacement_along_one_axis_at_298_K_Å": {"Ba": 0.086, "In": 0.069, "O": 0.084}, "rms_displacement_along_one_axis_at_0_K_Å": {"Ba": 0.037, "In": 0.033, "O": 0.057}, "rms_displacement_by_axis_at_298_K_Å": {"Ba": {"a": 0.095, "b": 0.086, "c": 0.079}, "In": {"a": 0.063, "b": 0.071, "c": 0.072}, "O": {"a": 0.078, "b": 0.09, "c": 0.082}}}, "ground_state": {"method": "r²SCAN", "program": "dft", "energy_above_hull_meV_per_atom": 0, "magnetic_order": "none"}, "notes_on_the_results": {"notes": ["The zone's boundary is listed only where a wave doubles the cell. The softest mode there has 69% of its kinetic energy on In, 16% on O and 15% on Ba, and moves the atoms mostly along b.", "The spectrum has no gap wider than 6 cm⁻¹."]}, "run_times": {"this_property": ["r²SCAN single point, 31 runs (14 atoms, 96 k-points): 17 to 28 s each on 4 vCPUs (AMD EPYC), summing to 12 min.", "r²SCAN single point, 133 runs: from 11 s (28 atoms, 48 k-points) to 40 s (56 atoms, 24 k-points) on 16 vCPUs, summing to 48 min.", "r²SCAN DFPT permittivity and Born charges with their ground state (14 atoms, 72 k-points, further k-points of its own for the field's response): 19 s on 16 vCPUs (AMD EPYC).", "phonopy, phonon spectrum and thermal properties from given force constants (14 atoms): 9 s on 4 vCPUs (Intel Xeon).", "phonopy, phonon density of states from given force constants (14 atoms): 4 s on 4 vCPUs (Intel Xeon).", "phonopy, phonon dispersion from given force constants (14 atoms): 2 s on 4 vCPUs (Intel Xeon).", "Together these used 14 vCPU-hours."]}}